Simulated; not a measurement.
{"formula": "La2Cu5Zn", "space_group": "Cmcm", "property": "plasma frequency and Fermi velocity", "method": {"name": "r²SCAN", "program": "The DFT code and BoltzTraP2 26.3.1", "known_error": "In our tests on 28 metals, its plasma frequencies missed the measured ones by 13% in the median and were mostly too high, most of all in the magnets Fe and FeSn, at 1.7 and 2.6 times the measured."}, "notes": ["BoltzTraP2 interpolated the bands from 327 irreducible k-points. The sums over the Fermi surface are at 300 K, without spin–orbit coupling. The plasma frequency is Drude's, unscreened. All electrons are taken to have one mean free path λ, which isn't calculated. Correlations that make electrons heavier are left out."], "structure": {"cell": {"a": 4.201, "b": 15.696, "c": 9.015}, "sites": [["La", "4a", 0, 0, 0], ["La", "4c", 0, 0.2114, 0.25], ["Cu", "4c", 0, 0.4013, 0.25], ["Cu", "8f", 0, 0.1747, 0.6153], ["Cu", "8f", 0, 0.3444, 0.5174], ["Zn", "4c", 0, 0.5614, 0.25]], "relaxed_in": "r²SCAN", "starting_structure": "a calculated one from the Alexandria database"}, "values": {"plasma_frequency_eV": 3.35, "rms_fermi_velocity_1e5_m_per_s": 3.79, "resistivity_times_mean_free_path_1e-16_ohm_m2": 17.5, "lowest_plasma_frequency_eV": 2.45, "highest_plasma_frequency_eV": 3.99, "resistivity_times_mean_free_path_along_best_axis_1e-16_ohm_m2": 12.6, "resistivity_times_mean_free_path_along_worst_axis_1e-16_ohm_m2": 30.9}, "ground_state": {"method": "r²SCAN", "program": "dft", "energy_above_hull_meV_per_atom": 48, "magnetic_order": "none"}, "notes_on_the_results": {"notes": ["The plasma frequency is 3.99 eV along a, 3.44 along c and 2.45 along b, with a root mean square of 3.35. On their own k-mesh, these sums have 0.56 states per eV and atom at the Fermi level.", "The resistivity times λ is 12.6 × 10⁻¹⁶ Ω m² along a, 16.9 along c and 30.9 along b, with a harmonic mean of 17.5."]}, "run_times": {"this_property": ["r²SCAN single point with band energies, 5 runs (16 atoms, 192 k-points): from 21 s (bands at 64 k-points) to 80 s (bands at 320 k-points) on 16 vCPUs, summing to 3.6 min.", "BoltzTraP2, band interpolation and Boltzmann transport, 3 runs (16 atoms, 10 bands): from 3 s (168 irreducible k-points) to 6 s (327 irreducible k-points) on 4 vCPUs (Intel Xeon), summing to 13 s.", "Together these used 58 vCPU-minutes."]}}